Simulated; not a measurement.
{"formula": "InSnTe3", "space_group": "C2/m", "property": "optical response and colour of a metal", "method": {"name": "r²SCAN+rVV10", "program": "dft", "known_error": "In our tests on 21 metals, its reflectance near 633 nm missed the measured one by 4 percentage points in the median, but by 19 to 28 in copper, TiN and AuAl₂, and in an earlier test by 38 in VN."}, "notes": ["The spectrum is that of independent particles, without local fields or spin–orbit coupling. The free electrons' damping isn't calculated, but taken as 0.1 eV. The transitions between bands are smeared by 0.1 eV, and their lifetimes, which would smooth peaks and dips, are left out.", "A reflectance is a flat surface's at normal incidence, and the colour is that of its mirror reflection in daylight. They and ε are means over polarisations. The film is free-standing and has that mean ε, and the sunlight is AM1.5G. The sphere is far smaller than the wavelength, and a value for a range is a mean over photon energy.", "Local fields would change ε most for light polarised perpendicular to its layers.", "The lowest plasmon is taken as the first energy at which ε₁ rises through zero with an ε₂ under 2, or under 5 if that zero is sharp. The strongest peak of energy loss can lie far higher. Over 8 eV ε₁ often grazes zero, so the plasmon can be many eV wide, and another zero could have counted. Its energy hasn't been tested against measurement."], "structure": {"cell": {"a": 14.084, "b": 4.138, "c": 12.654, "beta": 118}, "sites": [["In", "4i", 0.1629, 0, 0.3106], ["Sn", "4i", 0.1786, 0, 0.8271], ["Te", "4i", 0.1532, 0, 0.0689], ["Te", "4i", 0.1757, 0, 0.591], ["Te", "4i", 0.5005, 0, 0.2741]], "relaxed_in": "r²SCAN+rVV10", "starting_structure": "a calculated one from the Alexandria database"}, "values": {"unscreened_plasma_energy_of_free_electrons_eV": 2.76, "least_unscreened_plasma_energy_over_polarisations_eV": 1.52, "polarisation_of_plasmon_and_onset": "in the direction in which the crystal conducts best", "lowest_plasmon_eV": 14.94, "interband_onset_eV": null, "reflectance_percent": {"450 nm": 50, "550 nm": 47, "633 nm": 43, "650 nm": 43}, "permittivity_at_633_nm": {"ε1": 12, "ε2": 15}, "interband_ε2": {"0.5 eV": 10, "0.75 eV": 16, "1 eV": 12, "1.25 eV": 9.3, "1.5 eV": 12, "2 eV": 15, "3 eV": 16, "5 eV": 5.9}, "colour_CIELAB": {"L*": 74, "a*": -1, "b*": -3, "C*": 3}, "sunlight_absorbed_by_an_opaque_piece_percent": 55, "daylight_through_a_10_nm_film_percent": 25, "width_of_hyperbolic_range_eV": 0.34, "absorption_of_a_small_sphere_in_water_um2_per_um3": {"400 to 700 nm": 11, "700 to 1350 nm": 4.9}, "mean_interband_ε2_from_800_to_2500_nm": 12}, "ground_state": {"method": "r²SCAN+rVV10", "program": "dft", "energy_above_hull_meV_per_atom": 74, "magnetic_order": "none"}, "notes_on_the_results": {"notes": ["The free electrons' plasma energy is 2.76 eV (3.9 along b, 2.2 at 5° from c and 1.5 nearly perpendicular to the bc plane). The plasmon is given for light polarised in the direction in which the crystal conducts best. That polarisation's ε₁ first rises through zero at 1.01 eV, but with an ε₂ of 8.0 that is too damped to count as a plasmon. The lowest zero that is sharp, or has little loss, is the plasmon at 14.94 eV.", "Up to 8 eV, the mean ε₂ of the transitions between bands has local peaks of 17 at 0.8 eV and 18 at 2.6 eV. For light polarised in the direction in which the crystal conducts best, the ε₂ of the transitions between bands is already over 1 at 0.3 eV, the lowest energy that is looked at, so no onset is given. A clear window, in which it stays under 1 just above the plasmon, is looked for only where the plasmon lies under 5 eV.", "At 633 nm, depending on the polarisation, the reflectance runs from 40 to 48%, a contrast of 9 points by the unrounded values.", "Between 0.5 and 5 eV, a small sphere of it in water absorbs with its most prominent peak at 1.00 eV, where its cross-section for each volume is 6.7 μm² per μm³ and ε is −0.37 + 8.1i for the polarisation that absorbs most. By 5 eV that cross-section has risen further, to 91. The sphere's plasmon needs ε₁ near −3.5 and a small ε₂.", "From 0.32 eV to 0.66 eV the crystal is hyperbolic: ε₁ is negative for one polarisation and positive for another, and in both larger in size than ε₂. The loss matters least at 0.47 eV, where ε is −45 + 19i along b and 26 + 14i nearly perpendicular to the bc plane. Its lower end is set by the positive ε₁, and just beyond it ε is 13 + 15i perpendicular to the bc plane. Its upper end is set by the negative ε₁, and just beyond it ε is −13 + 14i along b.", "The remaining notes are on the crystal's structure and ground state.", "Another structure of this formula, one built by analogy with a form of InSiTe₃, in space group P-31m, lies 9 meV per atom below the crystal."]}, "run_times": {"this_property": ["r²SCAN+rVV10 single point with independent-particle optics (10 atoms, 225 k-points, 163 bands, k·p interpolation between the k-points): 73 s on 16 vCPUs (AMD EPYC)."]}}